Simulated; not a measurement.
{"formula": "AgSnGeO5", "space_group": "C2/c", "property": "refractive index and optical absorption", "method": {"name": "r²SCAN by independent particles, moved to HSE06's gap, without excitons, local fields, phonons or spin–orbit coupling", "program": "dft", "known_error": "We have no test on magnets, and in our tests on 54 other crystals with direct gaps over 1.2 eV, it missed the refractive index measured below the gap by 3% on average."}, "notes": ["The onsets share the error of HSE06's gap. We have no test on such magnets, and in our tests on 44 magnetic insulators of 3d metals HSE06 missed the measured gap by 0.7 eV on average.", "The remaining notes are on the crystal's structure and ground state.", "r²SCAN can choose the wrong magnetic order, or give one to a crystal that really has none."], "caution": "Some of these results are doubtful; see the notes after them.", "values": {"refractive_index_at_long_wavelengths": 2.13, "electronic_permittivity": 4.54, "refractive_index_at_589_nm": 2.53, "refractive_index_at_589_nm_by_polarisation": {"at 5° from c": 2.0, "along b": 2.65, "nearly perpendicular to the bc plane": 2.87}, "birefringence_at_long_wavelengths": 0.378, "birefringence_at_589_nm": 0.866, "abbe_number": null, "onset_of_direct_absorption_at_1_per_μm_eV": 2.27, "onset_above_band_gap_eV": 0.09, "onset_of_direct_absorption_at_10_per_μm_eV": 2.31, "direct_absorption_at_589_nm_per_μm": 0, "efficiency_of_an_ideal_solar_cell_0.5_μm_thick_by_direct_absorption_percent": 14.9}, "structure": {"cell": {"a": 6.484, "b": 9.037, "c": 7.499, "beta": 113.47}, "sites": [["Ag", "4e", 0, 0.3231, 0.25], ["Sn", "4a", 0, 0, 0], ["Ge", "4e", 0, 0.6863, 0.25], ["O", "4e", 0, 0.0886, 0.25], ["O", "8f", 0.1372, 0.1957, 0.6425], ["O", "8f", 0.1783, 0.4298, 0.9305]], "relaxed_in": "r²SCAN", "starting_structure": "a calculated one from the Alexandria database"}, "ground_state": {"method": "r²SCAN", "program": "dft", "energy_above_hull_meV_per_atom": 62, "magnetic_order": "antiferromagnetic"}, "notes_on_the_results": {"notes": ["Every transition is moved up by 1.33 eV, which makes the least direct gap 2.26 eV, as in HSE06. The band gap in HSE06 is 2.18 eV, and without phonons nothing is absorbed between the two.", "The transition across r²SCAN's least direct gap is weak: its Kane energy 2|p|²/m is 0.01 eV, as a mean over polarisations. No transition at that point up to 3.0 eV higher has a mean Kane energy of 1 eV. But absorption is strong just above that gap, so the transition across the least direct gap doesn't describe the edge.", "The polarisations' onsets lie close together: their spread, from where one reaches 1 per μm to where all do, is 0.03 eV.", "Up to 9 eV, the mean ε₂, smoothed by 0.1 eV, has 5 peaks, of which the lowest in energy and the most prominent are 4.7 at 2.4 eV, 3.0 at 3.0 eV, 2.4 at 3.6 eV and 1.8 at 5.8 eV.", "The mean index doesn't rise from 656 nm to 486, where it is 2.36 and 1.78, so it has no Abbe number.", "Sunlight (AM1.5G) offers 11.0 mA/cm² above the band gap of 2.18 eV, of which a film 500 nm thick on a mirror, with no reflection at its front, absorbs 8.6 by direct transitions. With only the radiative loss of a perfect absorber with that gap, a film's efficiency would be 14.9%. That is as uncertain as the absorption near the edge.", "The shift exceeds the gap that it corrects, so the strength of the absorption near the edge is uncertain. Where that absorption is strong, the index is uncertain too, even at long wavelengths. In a magnet one shift for all transitions is crude, and those within an ion's own shell, which colour many such crystals, are missing.", "The remaining notes are on the crystal's structure and ground state.", "Without a U, the gap in r²SCAN of a compound with moments on an open d shell can be several times too narrow."]}, "run_times": {"this_property": ["HSE06 single point with band energies (32 atoms, 24 k-points, bands at 7 k-points, spin-polarised): 95 s on 16 vCPUs (AMD EPYC).", "r²SCAN single point with independent-particle optics (32 atoms, 96 k-points, 244 bands, k·p interpolation between the k-points, spin-polarised): 2.0 min on 16 vCPUs (AMD EPYC).", "r²SCAN single point with independent-particle optics (32 atoms, 96 k-points, 1 k-point for the optics, 41 empty bands, spin-polarised): 52 s on 16 vCPUs (AMD EPYC).", "Together these used 71 vCPU-minutes."]}}